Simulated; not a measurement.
{"material": "amorphous SiO₂/largely crystalline HfO₂ with an oxide layer of 75% Ba and 25% Ga", "family": "dipole layers between amorphous silica and largely crystalline hafnia", "design": {"dopant": "Ba", "codopant": "Ga", "share": 25}, "added_cations_1e14_per_cm2": {"Ba": 5.44, "Ga": 1.81}, "method": "Learned potentials made this structure. NEP89 quenched the two films, and PET-MAD relaxed them, and then, with every mass set to 25 u, melted the middle of the stack at 5000 K, held it at 3200 K for 4.5 ps, cooled it to 1400 K in 9 ps and then to 100 K, and relaxed it. r²SCAN at 500 eV (PAW, Γ point, dipole correction) then relaxed it for up to 12 steps, towards 0.12 eV/Å. Atoms tagged 0 stayed where the potentials put them, and those tagged 2 moved as one body. The undoped stacks' and crystalline oxides' values were calculated beforehand in the DFT code, with the same PAW files. A threshold shift is the vacuum step of a blank, which is the same stack with a layer of HfO₂, less this stack's.", "check_against_measurements": "This method missed its check: for six elements, differences between mean shifts were 0.32 V off, where 0.25 was allowed and predicting no change gives 0.44. That supports a large change's direction, and not its size. The other quantities are unchecked. No measured shift was compared for Ba. No measured shift was compared for Ga.", "limits": "There is no silicon channel, gate metal or fixed charge, and the layer was put at the interface by hand. The potentials have no explicit long-range electrostatics. PET-MAD's energies favour large dipoles more than r²SCAN's do, so it probably exaggerates differences between layers. The slab's free faces can set its gap. The melt's height is fixed by an assumed volume for each oxide, which the added thickness mostly repeats.", "note": "This is one small glass. Its step scatters from glass to glass by 0.6 to 1.2 V, depending on the layer, so only the mean of many is a prediction. A state's shares are as the DFT code divides it among the atoms, and another division would give other shares.", "zero_of_the_shifts": "The blank only adds HfO₂ to HfO₂, which should shift nothing, yet its vacuum step lies 0.26 ± 0.05 V from that of the stack with no layer, for an unknown cause. So the zero of these shifts is unsure by about that much, and those from the blank were mostly more negative than the measured ones.", "threshold_shift_of_all_cells_V": {"mean": -0.986, "standard_error": 0.088, "cells": 128, "mean_from_the_stack_with_no_layer": -0.721}, "r2SCAN": {"vacuum_step_hafnia_less_silica_eV": 1.06, "slab_gap_eV": 3.105, "highest_filled_state_shares": {"O": 0.95, "Si": 0.0, "Hf": 0.05, "Ba": 0.0, "Ga": 0.0}, "lowest_empty_state_shares": {"O": 0.69, "Si": 0.24, "Hf": 0.0, "Ba": 0.05, "Ga": 0.01}, "threshold_shift_V": -2.687, "largest_force_left_eV_per_angstrom": 0.133, "dopants": {"Ba": {"effective_coordination_number": 4.93, "oxygen_bond_angstrom": 2.68, "share_of_its_oxygens_on_Si": 0.5, "share_of_its_oxygens_on_Hf": 0.58}, "Ga": {"effective_coordination_number": 3.95, "oxygen_bond_angstrom": 1.838, "share_of_its_oxygens_on_Si": 0.62, "share_of_its_oxygens_on_Hf": 0.38}}, "Si_O_Si_bridges": 42, "oxygens_on_one_Si": 12, "O_O_bonds": 0}, "structure_from_the_learned_potentials": {"cell_angstrom": [10.5, 10.5, 30.0], "elements": "O O O Si O Si Si Si O O O O O O Si O Si Si O O O O O O Si O Si O O Si Si Si O Si O O O Si Si O O O O O O O O Si O O O Si O Si O O O O O O Si O Si O Si O Si O Si O Si O O O O O O O Hf O O O O O O Hf Hf Hf O Hf O Hf O O Hf O O O O O O O O O O Hf O O Hf O O O O Hf O Hf Hf O O O O Hf O Hf O O Hf O O O Hf Hf O O Hf Hf Hf Hf O Hf Hf O O Hf O Ba O O O Ba Ba Ga O O O Ga O O Ba Ba Ba", "tags": "10100011111111100111100011000101010111110011101110101110000000100111000011211211212212221111122212121121122211221111222221211221111121222221222111111111111111111", "positions_angstrom": [[4.272, 8.55, 11.061], [4.009, 0.845, 6.072], [9.446, 2.432, 13.397], [4.506, 9.771, 6.187], [3.148, 3.468, 6.539], [2.521, 4.906, 7.136], [3.174, 4.866, 10.081], [8.418, 3.059, 9.36], [6.475, 4.148, 11.952], [1.906, 6.892, 12.812], [7.059, 1.42, 12.868], [4.818, 10.33, 12.891], [3.832, 6.178, 10.754], [7.742, 8.692, 12.815], [5.578, 1.133, 13.544], [4.399, 2.02, 8.432], [7.486, 9.611, 6.378], [4.845, 1.059, 9.722], [4.523, 2.34, 13.181], [3.538, 0.596, 10.649], [9.188, 0.258, 11.917], [7.993, 0.663, 6.237], [10.472, 0.589, 6.622], [8.596, 8.468, 5.964], [5.892, 3.475, 10.623], [6.26, 6.909, 11.663], [9.773, 7.464, 6.52], [3.448, 8.718, 5.476], [9.188, 4.302, 8.649], [3.782, 9.88, 11.752], [3.411, 1.947, 7.135], [6.838, 7.33, 13.127], [0.634, 7.739, 5.63], [8.527, 1.698, 12.28], [2.069, 1.305, 7.793], [2.284, 9.554, 12.336], [1.082, 8.017, 10.446], [9.041, 9.151, 11.973], [2.575, 5.752, 13.884], [6.911, 3.69, 9.367], [2.666, 6.396, 6.428], [0.243, 10.16, 9.017], [9.076, 8.601, 10.429], [1.786, 4.385, 10.687], [8.779, 2.693, 10.941], [9.349, 5.873, 6.447], [5.768, 10.206, 9.783], [1.359, 8.217, 12.062], [1.611, 4.462, 13.77], [8.902, 1.745, 8.515], [5.848, 1.87, 10.672], [9.834, 4.478, 7.161], [4.303, 3.752, 10.48], [8.351, 5.922, 15.244], [10.377, 8.52, 12.691], [1.863, 9.152, 7.316], [10.144, 7.732, 8.097], [6.03, 9.548, 5.605], [9.42, 3.087, 6.356], [0.948, 4.583, 7.31], [9.185, 1.55, 6.915], [3.348, 5.159, 8.493], [5.038, 7.198, 10.657], [7.209, 9.273, 7.941], [2.166, 7.961, 6.202], [7.936, 6.187, 13.61], [10.393, 8.614, 9.446], [2.793, 6.398, 15.344], [1.078, 0.036, 7.677], [4.611, 9.432, 7.785], [5.838, 8.989, 8.739], [5.655, 7.423, 9.128], [5.763, 7.512, 14.281], [5.841, 9.57, 18.735], [1.672, 4.396, 24.472], [4.884, 2.589, 19.802], [8.242, 7.884, 20.19], [4.111, 0.887, 24.522], [1.306, 2.646, 20.342], [8.15, 4.448, 20.335], [1.707, 2.65, 22.515], [0.35, 0.864, 20.932], [1.671, 0.896, 24.468], [6.924, 7.891, 24.473], [5.942, 0.669, 20.798], [5.548, 4.39, 22.999], [0.3, 4.393, 22.996], [8.217, 6.14, 24.096], [0.493, 4.448, 20.902], [6.924, 2.766, 20.308], [3.289, 9.239, 19.417], [1.557, 6.042, 20.2], [0.754, 6.133, 18.447], [4.114, 4.389, 24.523], [5.548, 0.889, 23.0], [9.361, 0.892, 24.524], [4.667, 7.554, 17.025], [1.709, 9.641, 22.514], [6.632, 3.442, 18.326], [9.364, 4.391, 24.522], [3.487, 6.292, 19.671], [8.397, 9.778, 18.14], [9.68, 2.644, 22.706], [4.549, 1.441, 17.426], [0.577, 10.117, 18.439], [8.215, 9.639, 24.098], [9.685, 9.644, 22.709], [4.432, 2.639, 22.709], [7.438, 9.726, 19.99], [0.149, 2.569, 18.702], [6.958, 6.142, 22.513], [9.683, 6.142, 22.703], [2.606, 3.915, 19.375], [4.964, 6.042, 15.804], [5.704, 7.851, 20.873], [4.483, 0.674, 19.299], [8.214, 2.641, 24.099], [4.433, 9.638, 22.706], [6.96, 9.636, 22.515], [6.923, 4.393, 24.469], [1.673, 7.89, 24.466], [5.992, 2.631, 16.601], [1.709, 6.138, 22.51], [9.56, 0.917, 18.021], [7.949, 1.918, 16.55], [4.434, 6.139, 22.706], [0.297, 0.895, 22.999], [4.441, 4.446, 17.057], [0.866, 7.906, 20.745], [5.686, 4.572, 20.929], [1.472, 9.805, 20.212], [4.6, 4.502, 19.152], [9.365, 7.889, 24.519], [8.227, 1.273, 19.676], [0.3, 7.89, 22.994], [5.552, 7.888, 22.999], [2.964, 6.138, 24.095], [2.963, 2.641, 24.097], [4.113, 7.888, 24.523], [7.18, 6.235, 20.51], [2.965, 9.638, 24.097], [6.957, 2.64, 22.516], [6.92, 0.89, 24.469], [4.719, 7.795, 19.09], [5.987, 3.948, 15.047], [9.167, 4.748, 18.093], [2.633, 1.122, 19.899], [9.446, 6.986, 15.698], [7.032, 6.09, 16.164], [6.764, 9.183, 16.273], [2.164, 2.873, 16.921], [9.174, 2.538, 15.281], [10.474, 1.599, 16.155], [5.809, 0.982, 15.105], [6.013, 6.14, 18.874], [5.345, 3.992, 13.374], [4.146, 5.355, 13.583], [9.039, 4.417, 15.264], [1.019, 7.912, 16.783], [2.066, 2.397, 12.263], [9.994, 5.024, 12.367]]}, "structure_after_r2SCAN": {"cell_angstrom": [10.5, 10.5, 30.0], "elements": "O O O Si O Si Si Si O O O O O O Si O Si Si O O O O O O Si O Si O O Si Si Si O Si O O O Si Si O O O O O O O O Si O O O Si O Si O O O O O O Si O Si O Si O Si O Si O Si O O O O O O O Hf O O O O O O Hf Hf Hf O Hf O Hf O O Hf O O O O O O O O O O Hf O O Hf O O O O Hf O Hf Hf O O O O Hf O Hf O O Hf O O O Hf Hf O O Hf Hf Hf Hf O Hf Hf O O Hf O Ba O O O Ba Ba Ga O O O Ga O O Ba Ba Ba", "tags": "10100011111111100111100011000101010111110011101110101110000000100111000011211211212212221111122212121121122211221111222221211221111121222221222111111111111111111", "positions_angstrom": [[4.491, 8.697, 11.22], [4.009, 0.845, 6.072], [9.412, 2.684, 13.364], [4.506, 9.771, 6.187], [3.148, 3.468, 6.539], [2.521, 4.906, 7.136], [3.172, 5.02, 10.099], [8.409, 3.067, 9.351], [6.57, 4.222, 11.919], [1.777, 6.976, 12.82], [7.063, 1.498, 12.842], [4.692, 10.608, 13.002], [3.676, 6.471, 10.593], [7.618, 8.932, 12.649], [5.583, 1.391, 13.575], [4.399, 2.02, 8.432], [7.486, 9.611, 6.378], [4.84, 1.088, 9.737], [4.609, 2.634, 13.195], [3.534, 0.603, 10.635], [9.225, 0.423, 11.926], [7.993, 0.663, 6.237], [10.472, 0.589, 6.622], [8.596, 8.468, 5.964], [5.914, 3.559, 10.621], [6.268, 6.896, 11.616], [9.773, 7.464, 6.52], [3.448, 8.718, 5.476], [9.188, 4.302, 8.649], [3.795, 9.978, 11.831], [3.411, 1.947, 7.135], [6.834, 7.522, 13.022], [0.634, 7.739, 5.63], [8.528, 1.85, 12.295], [2.069, 1.305, 7.793], [2.29, 9.566, 12.322], [1.021, 8.032, 10.44], [8.996, 9.328, 11.912], [2.631, 5.863, 13.781], [6.896, 3.658, 9.314], [2.666, 6.396, 6.428], [0.243, 10.16, 9.017], [9.018, 8.732, 10.38], [1.795, 4.508, 10.698], [8.765, 2.768, 10.916], [9.349, 5.873, 6.447], [5.807, 10.275, 9.718], [1.289, 8.297, 12.052], [1.585, 4.628, 13.95], [8.902, 1.745, 8.515], [5.753, 1.958, 10.709], [9.834, 4.478, 7.161], [4.377, 3.995, 10.47], [8.542, 6.418, 15.145], [10.312, 8.673, 12.636], [1.863, 9.152, 7.316], [10.144, 7.732, 8.097], [6.03, 9.548, 5.605], [9.42, 3.087, 6.356], [0.948, 4.583, 7.31], [9.185, 1.55, 6.915], [3.348, 5.159, 8.493], [5.025, 7.287, 10.674], [7.209, 9.273, 7.941], [2.166, 7.961, 6.202], [8.056, 6.551, 13.529], [10.353, 8.635, 9.445], [3.139, 6.522, 15.156], [1.078, 0.036, 7.677], [4.611, 9.432, 7.785], [5.838, 8.989, 8.739], [5.655, 7.423, 9.128], [5.706, 7.66, 14.121], [5.917, 10.383, 18.593], [1.736, 5.254, 24.326], [5.018, 3.43, 19.562], [8.31, 8.663, 20.095], [4.175, 1.745, 24.376], [1.345, 3.476, 20.22], [8.202, 5.273, 20.2], [1.771, 3.508, 22.369], [0.4, 1.696, 20.766], [1.735, 1.754, 24.322], [6.988, 8.749, 24.327], [5.965, 1.501, 20.672], [5.613, 5.249, 22.853], [0.365, 5.251, 22.85], [8.281, 6.998, 23.95], [0.526, 5.297, 20.735], [7.035, 3.559, 20.142], [3.35, 10.076, 19.241], [1.597, 6.912, 20.106], [0.872, 7.032, 18.31], [4.178, 5.247, 24.377], [5.612, 1.747, 22.854], [9.426, 1.75, 24.378], [4.693, 8.302, 16.876], [1.773, 10.499, 22.368], [7.012, 4.019, 18.121], [9.429, 5.249, 24.376], [3.528, 7.172, 19.609], [8.504, 10.485, 18.109], [9.744, 3.502, 22.56], [4.552, 2.194, 17.298], [0.695, 10.846, 18.327], [8.279, 10.497, 23.952], [9.749, 10.502, 22.563], [4.496, 3.497, 22.563], [7.461, 10.498, 19.964], [0.222, 3.357, 18.548], [7.023, 7.0, 22.367], [9.747, 7.0, 22.557], [2.629, 4.764, 19.26], [5.159, 6.647, 15.928], [5.784, 8.727, 20.701], [4.536, 1.483, 19.181], [8.278, 3.499, 23.953], [4.498, 10.496, 22.56], [7.024, 10.494, 22.369], [6.988, 5.251, 24.323], [1.737, 8.748, 24.32], [6.103, 3.22, 16.556], [1.774, 6.996, 22.364], [9.656, 1.612, 17.988], [8.009, 2.328, 16.396], [4.498, 6.997, 22.56], [0.362, 1.753, 22.853], [4.631, 5.063, 17.104], [0.912, 8.757, 20.632], [5.748, 5.4, 20.79], [1.568, 10.638, 20.118], [4.57, 5.35, 19.13], [9.429, 8.748, 24.373], [8.308, 1.98, 19.66], [0.365, 8.748, 22.848], [5.616, 8.747, 22.853], [3.029, 6.996, 23.949], [3.028, 3.499, 23.952], [4.178, 8.746, 24.377], [7.227, 7.041, 20.366], [3.029, 10.496, 23.951], [7.021, 3.498, 22.37], [6.985, 1.748, 24.323], [4.767, 8.64, 18.95], [5.956, 4.527, 14.973], [9.333, 5.542, 18.031], [2.732, 1.966, 19.871], [9.679, 7.459, 15.536], [7.251, 6.672, 16.09], [7.011, 9.796, 16.258], [2.226, 3.707, 16.754], [9.266, 3.003, 15.238], [10.611, 2.146, 16.1], [5.852, 1.357, 15.127], [6.036, 6.942, 18.7], [5.355, 4.341, 13.303], [3.898, 5.339, 12.933], [9.152, 4.879, 15.163], [1.187, 8.694, 16.626], [2.223, 2.65, 12.358], [10.015, 5.172, 12.382]]}, "run_times": ["melt and quench of 2 cells with the learned potential PET-MAD, 64 runs (161 atoms): 2,061 to 5,702 s each on 4 vCPUs (AMD EPYC, Intel Xeon).", "r²SCAN relaxation, 128 runs (161 atoms): 118 to 1,322 s each on 16 vCPUs (AMD EPYC, Intel Xeon).", "HSE06 single point, 4 runs (161 atoms): 533 to 965 s each on 16 vCPUs (AMD EPYC, Intel Xeon)."]}